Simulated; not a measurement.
{"formula": "ZrSeS", "space_group": "P3m1", "property": "relaxed structure and ground state", "method": {"name": "vdW-DF3-opt2", "program": "VASP 6.6.1", "in_general": "The crystal is relaxed with density functional theory in VASP, a plane-wave PAW code, using vdW-DF3-opt2, a nonlocal van der Waals functional, with spin. DFT starts from a learned potential's guess (PET-MAD or PET-OMat) where that lies near the starting structure, and from the starting structure too where the guess goes far. A few collinear magnetic orders are tried wherever a moment survives, and the relaxation keeps the starting symmetry unless such an order lowers it. All this is at 0 K, for perfectly ordered crystals, without zero-point energy, spin–orbit coupling or a Hubbard U. VASP gives the energies, forces and stresses, and our own optimiser moves the atoms and the cell, with the stress corrected for the finite cutoff.", "caveats": ["Real crystals have S and Se mixed at random. This is an ordered model, with S on one side of each layer and Se on the other."]}, "structure": {"cell": {"a": 3.705, "c": 5.953}, "sites": [["Zr", "1a", 0, 0, 0], ["Se", "1b", "1/3", "2/3", 0.2764], ["S", "1c", "2/3", "1/3", 0.7642]], "relaxed_in": "vdW-DF3-opt2", "starting_structure": "a calculated one from the Materials Project", "before_relaxation": {"space_group": "P3m1", "cell": {"a": 3.75, "c": 6.235}, "sites": [["Zr", "1a", 0, 0, 0], ["Se", "1b", "1/3", "2/3", 0.2591], ["S", "1c", "2/3", "1/3", 0.7784]]}}, "values": {"volume_Å3_per_atom": 23.58, "density_g_per_cm3": 4.75, "formation_energy_eV_per_atom": -1.503, "band_gap_eV": 0.44, "least_direct_gap_eV": 1.19, "magnetic_order": "none"}, "notes_on_the_results": {"notes": ["Relaxed ZrSeS: space group P3m1, 3 atoms in the primitive cell, 23.58 Å³ per atom, 4.75 g/cm³", "Neighbours: Zr has 3 S at 2.56 Å and 3 Se at 2.70 Å [ZrS₃Se₃ octahedron, angles 87 to 93°]. Se has 3 Zr at 2.70 Å. S has 3 Zr at 2.56 Å. The shortest Zr–Zr distance is 3.70 Å.", "The strongest bonds, judged by their lengths, form layers, and the shortest contact between those is Se–S at 3.61 Å.", "Formation energy: −1.503 eV per atom, from hcp Zr (space group P6_3/mmc), trigonal Se (space group P3_121) and orthorhombic S₈ (space group Fddd).", "Magnetism: no moments survive from a start with parallel spins.", "Band gap (vdW-DF3-opt2): 0.44 eV, indirect, from Γ to L. The least direct gap is 1.19 eV, at Γ."]}, "run_times": {"this_calculation": ["VASP, vdW-DF3-opt2 single point, 2 runs (3 atoms): 24 s (75 k-points, spin-polarised, light settings) and 24 s (384 k-points) on 16 vCPUs (AMD EPYC).", "The learned potential PET-OMat, finite-difference Hessian to precondition DFT's relaxation, 2 runs (3 atoms): 8 s each on 4 vCPUs (AMD EPYC).", "VASP, vdW-DF3-opt2 relaxation, 2 runs (3 atoms): 44 s (320 k-points, 3 steps) and 74 s (144 k-points, 5 steps) on 16 vCPUs.", "VASP, vdW-DF3-opt2 single point with band energies (3 atoms, 320 k-points, bands at 219 k-points): 34 s on 16 vCPUs (Intel Xeon).", "Together these used 54 vCPU-minutes."]}}